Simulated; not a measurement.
{"molecule": "Mo(NtBu)Me2", "what": "The cross section and rate for the ionisation of (tert-butylimido)dimethylmolybdenum by electrons, with its polarisability, in the gas", "formula": "C6H15MoN", "ligands": {"NtBu": "tert-butylimido", "Me": "methyl"}, "about": "Each species is calculated as one molecule in vacuum, in its lowest form found. Molecules are chosen to fill series, and some have never been made.", "series": ["The ions of Mo(NtBu)X2, in the gas", "The ions of Mo(NtBu)ₙMe2, in the gas", "The ions of Mo(NtBu)Meₙ, in the gas"], "method": {"structure": "The lowest form found of the neutral, a triplet, from starts that the learned potential OrbMol-v2 proposed. It was relaxed in ωB97X-D3(BJ), in PySCF.", "cross_section": "The binary-encounter-Bethe (BEB) model of Kim and Rudd (Phys. Rev. A 50, 3954), a formula with no fitted constant, on the binding and kinetic energies of Hartree–Fock orbitals from PySCF 2.15.1. Those are in def2-TZVP. The level with the largest share (64%) of the orbital that ωB97X-D3(BJ)'s ion lacks is moved to ωB97M-V's vertical ionisation energy, as is any that lies above that, and the others keep Hartree–Fock's energies, which are often too deep. The rates depend strongly on those levels, so they're rougher than the peak. It's the total over all the ions that a collision gives, but leaves out excitation followed by autoionisation. Orbitals of like energies are listed together. Atoms beyond Ne have that basis uncontracted, and SBKJC core potentials, after Huo and Kim (Chem. Phys. Lett. 319, 576). Ionisation from those cores is left out.", "on_G₀W₀'s_levels": "The same sum, on ωB97X-D3(BJ)'s orbitals in that basis, with their binding energies from PySCF's G₀W₀ (density-fitted, by analytic continuation), and with no level moved. Each estimates a band of the photoelectron spectrum, without spin–orbit coupling, though beyond about 20 eV a real band often breaks up into satellites. Levels that DFT puts deeper than 40 eV only keep DFT's energies, and are marked so. A level's make-up is Löwdin's, in the free atoms' orbitals. Each spin has levels of its own, which only roughly stand for the ion's multiplets.", "dipole_and_polarisability": "ωB97M-V without its VV10 term, in PySCF, with all electrons in x2c-TZVPPall and diffuse functions. The polarisability is the electronic part alone, from the dipole in small static fields."}, "checks_against_measurements": ["On 1 measured peak cross section of a transition metal's compound, BEB on Hartree–Fock's levels is off by 0.30 Å² (2.0%), but that is too few to judge. BEB on G₀W₀'s levels is off by 9.7%.", "The rates, and the cross sections away from the peak, aren't checked.", "On 23 measured first photoelectron bands of transition metals' compounds (mostly closed shells), G₀W₀ is off by a mean of 0.25 eV (2.6%) and at most 0.7 eV, which passes the limit of 5% that was set beforehand. Their deeper levels aren't checked.", "On 16 measured polarisabilities (of hydrides, halides, three metallocenes and OsO4), ωB97M-V is off by a mean of 0.31 Å³ (3.6%), which passes the limit of 6% that was set beforehand, as do its trends. It had no case like this one, so this counts as unchecked."], "doubts": ["Some of these results are doubtful; see the notes after them."], "vertical_ionisation_energy_eV": {"ωB97M-V": 7.67, "PBE0-D3(BJ)": 7.62, "r²SCAN-D4": 7.49, "B2GP-PLYP-D3(BJ)": 7.77}, "Hartree–Fock_orbitals_[binding_eV,kinetic_eV,electrons]": [[8.9, 35.2, 1], [9.4, 36.3, 1, "moved to the ionisation energy"], [10.0, 36.6, 1], [10.3, 53.3, 1], [10.8, 45.3, 1], [11.0, 31.4, 1], [11.4, 39.8, 1], [11.7, 40.6, 2], [11.9, 43.1, 1], [13.2, 33.3, 2], [13.7, 33.6, 2], [13.8, 36.9, 2], [14.2, 25.6, 4], [14.2, 28.3, 3], [14.5, 26.1, 3], [15.1, 27.0, 3], [15.3, 27.9, 1], [16.7, 27.1, 3], [16.9, 28.9, 1], [17.1, 33.1, 2], [20.1, 42.6, 2], [24.2, 33.0, 4], [25.6, 34.8, 4], [26.1, 47.7, 1], [27.5, 47.2, 1], [31.2, 40.3, 1], [32.3, 46.7, 1], [46.9, 51.6, 1], [48.0, 50.4, 1], [49.7, 49.0, 1], [53.0, 49.5, 3], [80.1, 33.1, 1], [83.7, 32.6, 1], [305.2, 435.9, 12], [423.3, 601.9, 2]], "BEB_cross_section_Å²": {"8 eV": 0.0369, "10 eV": 0.37, "12 eV": 1.11, "15 eV": 3.14, "20 eV": 8.38, "30 eV": 15.8, "50 eV": 21.9, "70 eV": 23.3, "100 eV": 22.7, "200 eV": 18.0, "500 eV": 10.6, "1000 eV": 6.42}, "its_peak": {"eV": 74, "Å²": 23.3}, "BEB_rate_coefficient_for_Maxwellian_electrons_m³_per_s": {"kT = 2 eV": {"value": 6.8e-16, "with_the_methods'_highest_and_lowest_ionisation_energies": [6.6e-16, 7.1e-16]}, "kT = 3 eV": {"value": 4.9e-15, "with_the_methods'_highest_and_lowest_ionisation_energies": [4.8e-15, 5e-15]}, "kT = 5 eV": {"value": 3.1e-14, "with_the_methods'_highest_and_lowest_ionisation_energies": [3.1e-14, 3.1e-14]}, "kT = 10 eV": {"value": 1.6e-13, "with_the_methods'_highest_and_lowest_ionisation_energies": [1.6e-13, 1.6e-13]}}, "on_G₀W₀'s_levels": {"G₀W₀_levels_[binding_eV,kinetic_eV,electrons,make-up]": [[7.8, 53.6, 1, "89% Mo 4d"], [7.9, 37.7, 1, "57% Mo 4d, 21% Mo 5s"], [8.6, 39.4, 2, "50% C 2p, 34% N 2p"], [10.0, 44.0, 2, "44% N 2p, 31% Mo 4d"], [10.1, 33.1, 1, "66% C 2p"], [10.3, 41.2, 1, "41% C 2p, 29% Mo 4d"], [10.4, 36.9, 1, "55% C 2p, 31% Mo 4d"], [10.6, 40.6, 1, "43% C 2p, 31% Mo 4d"], [12.4, 33.9, 4, "60% C 2p, 28% H 1s"], [12.6, 39.7, 2, "44% C 2p, 24% H 1s"], [13.3, 28.1, 4, "56% C 2p, 38% H 1s"], [13.4, 25.4, 3, "57% C 2p, 38% H 1s"], [13.6, 25.9, 3, "56% C 2p, 36% H 1s"], [14.0, 27.5, 4, "56% C 2p, 34% H 1s"], [15.3, 27.8, 4, "64% C 2p, 24% H 1s"], [15.6, 34.2, 2, "48% C 2p"], [17.7, 43.3, 2, "29% C 2p, 22% H 1s"], [21.2, 33.9, 4, "52% C 2s, 41% H 1s"], [22.4, 35.6, 4, "47% C 2s, 32% H 1s"], [22.9, 48.5, 2, "32% N 2s, 24% C 2s"], [26.7, 43.1, 2, "46% C 2s, 22% N 2s"], [44.0, 50.7, 2, "98% Mo 4p", "DFT's"], [46.0, 49.7, 4, "96% Mo 4p", "DFT's"], [72.4, 33.1, 2, "95% Mo 4s", "DFT's"], [279.3, 435.5, 12, "99% C 1s", "DFT's"], [391.9, 601.3, 2, "100% N 1s", "DFT's"]], "BEB_cross_section_Å²": {"8 eV": 0.0219, "10 eV": 0.639, "12 eV": 1.91, "15 eV": 4.98, "20 eV": 11.2, "30 eV": 19.6, "50 eV": 26.0, "70 eV": 27.1, "100 eV": 26.1, "200 eV": 20.5, "500 eV": 11.9, "1000 eV": 7.18}, "its_peak": {"eV": 70, "Å²": 27.1}, "BEB_rate_coefficient_for_Maxwellian_electrons_m³_per_s": {"kT = 2 eV": 1.1e-15, "kT = 3 eV": 7.3e-15, "kT = 5 eV": 4.2e-14, "kT = 10 eV": 2e-13}, "agreement": "Its first level, at 7.83 eV, is 2% above ωB97M-V's vertical ionisation energy without its spin–orbit shift. Its peak is 16% above that on Hartree–Fock's levels, and its rate at kT = 3 eV is 48% above theirs."}, "in_ωB97M-V": {"dipole_moment_D": 1.17, "mean_polarisability_Å³": 20.2}, "atoms_in_ωB97X-D3(BJ)_Å": "Mo 0.000 0.000 0.000; C 2.296 0.992 -3.037; C 1.311 1.793 -2.175; C 1.979 3.064 -1.635; C 0.052 2.144 -2.980; N 0.951 0.964 -1.041; H 1.824 0.066 -3.402; H 3.186 0.719 -2.451; H 2.615 1.587 -3.907; H 1.282 3.618 -0.987; H 2.282 3.721 -2.465; H 2.870 2.807 -1.044; H -0.436 1.228 -3.347; H 0.304 2.777 -3.846; H -0.666 2.689 -2.348; C -2.078 -0.470 -0.319; H -2.462 -0.011 -1.248; H -2.713 -0.106 0.511; H -2.243 -1.562 -0.403; C 1.083 -0.707 1.687; H 0.358 -1.305 2.277; H 1.930 -1.366 1.429; H 1.464 0.097 2.339", "notes_on_the_results": {"doubts": ["In the reference determinant of B2GP-PLYP-D3(BJ), Mo(NtBu)Me2⁺ at the neutral's structure is a mixture of spins (⟨S²⟩ is 0.98, against 0.75 for a pure doublet), which makes B2GP-PLYP-D3(BJ) less sure."]}, "run_times": ["ωB97X-D3(BJ) relaxations of a neutral species, with its vibrations, and its single points in four functionals and with spin–orbit coupling, and its ions at that structure, its Hartree–Fock orbitals and its dipole in small fields, in PySCF (23 atoms): 2,974 s on 8 vCPUs (Intel Xeon).", "ωB97X-D3(BJ) single points of a neutral and its cation, with the neutral's Hartree–Fock orbitals and G0W0 levels, in PySCF (23 atoms): 359 s on 8 vCPUs (AMD EPYC)."]}